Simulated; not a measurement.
{"formula": "YVF5", "space_group": "C2/c", "property": "effective masses", "method": {"name": "r²SCAN+U without spin–orbit coupling or phonons, as the bare bands' conductivity masses, averaged over each edge's carriers at 300 K", "program": "The DFT code and BoltzTraP2 26.3.1"}, "notes": ["A carrier's mass is the harmonic mean over directions.", "The distance to the next band is the least at one k-point, among the states within 0.1 eV of the edge.", "The moments are held in their order, which a real crystal may have lost at 300 K. Another order, even of nearly the same energy, can halve or double a heavy mass.", "Values are capped at 50 mₑ. A heavier mass is only rough, and the interpolation's noise can make it far too light.", "These masses can depend strongly on the U, and with the same U two codes differed by a quarter in one of our tests. Real carriers in such a crystal may hop as small polarons, which are left out.", "Coordinates of k are in the reciprocal axes of the conventional cell.", "The remaining notes are on the crystal's structure and ground state.", "In our tests on five chlorides and bromides, the gap in r²SCAN with a U was up to 1.5 eV too narrow. We have tested no fluoride, whose gap may be several eV too narrow.", "r²SCAN+U can choose the wrong magnetic order, or give one to a crystal that really has none."], "caution": "Some of these results are doubtful; see the notes after them.", "values": {"electron_mass_mₑ": 0.64, "electron_masses_by_direction_mₑ": {"along b": 0.58, "along c": 0.62, "normal to the bc plane": 0.75}, "electron_density_of_states_mass_mₑ": 0.64, "effective_density_of_conduction_states_at_300_K_per_cm3": 1.3e+19, "conduction_bottom_at": "Γ", "distance_to_the_next_conduction_band_of_its_spin_eV": 0.77, "hole_mass_mₑ": "over 50", "hole_masses_by_direction_mₑ": {"along a": "over 50", "along b": "over 50", "normal to the ab plane": "over 50"}, "hole_density_of_states_mass_mₑ": 38, "effective_density_of_valence_states_at_300_K_per_cm3": 5.8e+21, "valence_top_at": "zone-boundary point k = (0.5, 0.5, −0.5)", "distance_to_the_next_valence_band_of_its_spin_eV": 0.01}, "structure": {"cell": {"a": 9.117, "b": 6.698, "c": 7.598, "beta": 114.3}, "sites": [["Y", "4e", 0, 0.45, 0.25], ["V", "4a", 0, 0, 0], ["F", "4e", 0, 0.1168, 0.25], ["F", "8f", 0.0082, 0.314, 0.9648], ["F", "8f", 0.245, 0.0271, 0.627]], "relaxed_in": "r²SCAN+U (U = 1 eV on V)", "starting_structure": "a calculated one from the Alexandria database"}, "ground_state": {"method": "r²SCAN+U", "program": "dft", "energy_above_hull_meV_per_atom": 69, "magnetic_order": "antiferromagnetic", "kind_of_order_is_decided_in_this_method": false}, "notes_on_the_results": {"notes": ["The valence band comes within 0.02 eV of its top at Γ too.", "Holes, whose edge lies at the zone-boundary point k = (0.5, 0.5, −0.5): 120 mₑ along a, 180 along b and 870 normal to the ab plane, with a harmonic mean of 200. Their band comes within 0.02 eV of that edge at Γ, where the gap counts as direct. Their density-of-states mass, with all bands and valleys, is 37.5 mₑ. At the edge's own wavevector, the next band of its spin lies 0.08 eV lower. Among the states within 0.1 eV of the edge, that vertical distance falls to about 0.01 eV.", "The remaining notes are on the crystal's structure and ground state.", "The magnetic order is undecided, since the lowest states are too close to rank with confidence.", "The gap depends on the order: in r²SCAN+U and on the same k-points, another state, with a net moment of 3.0 μB per formula unit, has a gap that is 0.31 eV narrower."], "on_the_method": {"known_error": "We have no test on magnets or on bands as narrow as its holes', whose masses depend strongly on the functional and the U, and whose real carriers often hop as small polarons."}}, "run_times": {"this_property": ["r²SCAN+U single point with band energies, 5 runs (14 atoms, 192 k-points, spin-polarised): from 29 s (bands at 170 k-points) to 67 s (bands at 320 k-points) on 16 vCPUs (AMD EPYC), summing to 3.6 min.", "BoltzTraP2, band interpolation and Boltzmann transport (14 atoms, 8 bands, 513 irreducible k-points): 10 s on 4 vCPUs (Intel Xeon).", "Together these used 58 vCPU-minutes."]}}